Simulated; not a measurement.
{"formula": "MgV2O2F8", "space_group": "C2/m", "property": "dielectric response", "method": {"name": "r²SCAN perturbation theory for the field, and r²SCAN+rVV10 finite displacements for the vibrations, at 0 K", "program": "dft", "known_error": "In our tests against measurements, in r²SCAN, electronic permittivities under 5, in transition metals' compounds, were typically 10% off (4 crystals), and static ones under 20 were 4% off (85, mostly measured at room temperature)."}, "notes": ["The indices and the reflectance, at normal incidence, hold well below the gap and above the vibrations, and the polarisability is by Clausius and Mossotti's relation. A single permittivity is a mean over directions, and the single index and the reflectance follow from the mean electronic permittivity. The principal indices are listed lowest first, and the birefringence is their spread.", "Tensors have x along a and y in the plane of a and b, and a Born tensor is that of the atom at its site's listed position, with a row for each direction of the field. An element's sites are numbered in the structure's order.", "The listed frequencies are harmonic, at Γ and transverse, with each degenerate set given once. Stability away from Γ wasn't calculated.", "The remaining notes are on the crystal's structure and ground state.", "In our tests on thirteen oxides of pentavalent V, the gap in r²SCAN was from 13% narrower than the measured one to 30% wider, and more often wider."], "values": {"static_permittivity": 4.6, "electronic_permittivity": 2.3, "ionic_permittivity": 2.31, "refractive_index": 1.52, "principal_refractive_indices": [1.49, 1.511, 1.547], "birefringence": 0.057, "reflectance_below_the_gap": 0.042, "electronic_polarisability_Å3_per_formula_unit": 12.9, "static_permittivity_tensor": [[4.66, 0, 0.34], [0, 5.51, 0], [0.34, 0, 3.65]], "electronic_permittivity_tensor": [[2.28, 0, 0.08], [0, 2.28, 0], [0.08, 0, 2.34]], "born_charges_e": [{"site": "Mg", "mean": 2.55, "tensor": [[2.51, 0, -0.44], [0, 2.91, 0], [0.04, 0, 2.23]]}, {"site": "V", "mean": 3.64, "tensor": [[3.75, 0, 0.51], [0, 3.83, 0], [0.36, 0, 3.35]]}, {"site": "O", "mean": -0.76, "tensor": [[-0.32, 0, -0.06], [0, -0.36, 0], [0.07, 0, -1.59]]}, {"site": "F1", "mean": -1.08, "tensor": [[-2.01, 0, 0.43], [0, -0.64, 0], [0.26, 0, -0.6]]}, {"site": "F2", "mean": -0.97, "tensor": [[-1.39, 0, -0.57], [0, -0.53, 0], [-0.56, 0, -0.99]]}, {"site": "F3", "mean": -1.06, "tensor": [[-0.65, -0.02, -0.05], [-0.12, -1.87, -0.45], [-0.08, -0.3, -0.65]]}], "infrared_active_frequencies_cm-1": [110, 140, 145, 208, 224, 251, 275, 288, 317, 350, 366, 400, 435, 518, 600, 629, 658, 1109], "permittivity_that_each_adds": [0.07, 0.09, 0.09, 0.08, 0.19, 0.38, 0.04, 0.16, 0.17, 0.0, 0.19, 0.09, 0.07, 0.02, 0.31, 0.23, 0.08, 0.05], "other_optical_frequencies_cm-1": [39, 114, 132, 138, 167, 172, 234, 239, 279, 340, 351, 355, 358, 494, 583, 635, 662, 1129], "highest_polar_longitudinal_frequency_cm-1": 1144}, "structure": {"cell": {"a": 8.445, "b": 6.393, "c": 7.465, "beta": 117.15}, "sites": [["Mg", "2a", 0, 0, 0], ["V", "4i", 0.3114, 0, 0.7783], ["O", "4i", 0.2315, 0, 0.5455], ["F", "4i", 0.1139, 0, 0.8197], ["F", "4i", 0.452, 0, 0.138], ["F", "8j", 0.1686, 0.2191, 0.1657]], "relaxed_in": "r²SCAN+rVV10", "starting_structure": "a guess, made by putting other elements into another crystal's structure, and relaxing or resizing it with learned potentials"}, "ground_state": {"method": "r²SCAN+rVV10", "program": "dft", "energy_above_hull_meV_per_atom": 0, "magnetic_order": "none"}, "notes_on_the_results": {"notes": ["Light that passes straight through the layers has indices of 1.508 and 1.511, which differ by 0.003.", "For a field straight across the layers the static permittivity is 3.65. Of the 2.31 that the ions add to the mean permittivity, 0.38 comes from the vibration at 251 cm⁻¹ (kinetic energy 80% F and 12% Mg), 0.31 from that at 600 cm⁻¹ (61% F and 39% V) and 0.23 from that at 629 cm⁻¹ (65% F and 34% V). The lowest vibration that adds 0.1 or more is at 224 cm⁻¹ (60% F, 17% V and 15% Mg), and adds 0.19. The polar vibrations' mean frequency, weighted by what each adds and taken over inverse squares, is 278 cm⁻¹. That leaves out those under 140 cm⁻¹, which together add only 0.07.", "The lowest optical vibration's kinetic energy is 89% F and 10% O, and the highest one's 73% O and 26% V.", "The structure's symmetry forbids piezoelectricity."]}, "run_times": {"this_property": ["r²SCAN+rVV10 finite-difference Γ-point phonons with their ground state (13 atoms, 60 k-points): 51 s on 16 vCPUs (AMD EPYC).", "r²SCAN DFPT permittivity and Born charges with their ground state (13 atoms, 60 k-points, further k-points of its own for the field's response): 13 s on 16 vCPUs (AMD EPYC).", "Together these used 17 vCPU-minutes."]}}